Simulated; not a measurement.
{"formula": "C4H20FO4P", "space_group": "I4_1/a", "property": "Bader charges", "method": {"name": "r²SCAN+rVV10, with Bader's analysis of the density", "program": "our DFT code", "known_error": "In our tests on over 100 crystals, our DFT code's and VASP's mean charges of an element differed by 0.01 e in the median, and by about 0.3 e at most, in perchlorates, where our DFT code's match a calculation with all the electrons."}, "notes": ["Sites are numbered by element in the order of the structure's list, and are given only where an element's atoms differ by 0.05 e or more.", "A Bader charge is not an oxidation state: in a salt it's usually smaller, and in an alloy it also counts how the atoms share the space.", "Our own script averages the atoms' charges, and gives any maximum of the density on a bond between two like atoms of a non-metal or metalloid to those atoms.", "The remaining notes are on the crystal's structure and ground state.", "In a crystal of molecules, the gap in r²SCAN+rVV10 was typically 35 to 45% narrower than by G₀W₀ in our tests."], "structure": {"origin_choice": 2, "cell": {"a": 10.748, "c": 7.858}, "sites": [["C", "16f", 0.0888, 0.1476, 0.9937], ["H", "16f", 0.0272, 0.1021, 0.9026], ["H", "16f", 0.0483, 0.4086, 0.3248], ["H", "16f", 0.091, 0.3685, 0.6612], ["H", "16f", 0.1339, 0.0784, 0.0744], ["H", "16f", 0.1577, 0.4917, 0.596], ["P", "4a", 0, 0.25, 0.125], ["O", "16f", 0.1424, 0.4399, 0.6969], ["F", "4b", 0, 0.25, 0.625]], "relaxed_in": "r²SCAN+rVV10", "starting_structure": "a measured one from the Crystallography Open Database"}, "values": {"mean_charges_e": {"C": -0.79, "H": 0.31, "P": 2.88, "O": -1.29, "F": -0.82}, "charges_of_unlike_sites_e": {"H1": 0.1, "H2": 0.1, "H3": 0.64, "H4": 0.1, "H5": 0.63}, "mean_basin_volumes_Å3": {"C": 12.6, "H": 4.0, "P": 6.1, "O": 18.6, "F": 15.2}}, "ground_state": {"method": "r²SCAN+rVV10", "program": "our DFT code", "energy_above_hull_meV_per_atom": 52, "magnetic_order": "none"}, "notes_on_the_results": {"notes": ["The remaining notes are on the crystal's structure and ground state.", "Its volume ends 9% smaller than in the measured structure from which it began. The calculation leaves out thermal and zero-point expansion."]}, "run_times": {"this_property": ["Our DFT code, r²SCAN+rVV10 single point with Bader charges (60 atoms, 96 k-points): 21 s on 16 vCPUs (AMD EPYC)."]}}